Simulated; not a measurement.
{"formula": "BaSiTeO6", "space_group": "P312", "property": "large polarons", "method": {"name": "r²SCAN, by Fröhlich's model and Feynman's solution of it, from the band masses, the Born charges and the vibrations at Γ", "program": "dft", "known_error": "In our tests on six simple semiconductors and halides, the electrons' coupling lay within 20% of the value that follows from measurements in five (listed by Devreese, arXiv:cond-mat/0004497) and was half of it in CuCl (whose measured phonon we took from memory), and holes, edges of d or f bands and compounds of Pb, Bi or Po weren't tested."}, "notes": ["Spin–orbit coupling is left out. Where an edge is made of the levels of Te, other than s levels, it can change that carrier's mass severalfold, and the other values change with the mass.", "Masses are in electron masses, at the polar phonons' energy from each band edge, and α is the Fröhlich coupling. The model leaves out short-range forces, which can trap a carrier whatever its α.", "Here k is in the reciprocal vectors of the cell that is given.", "The remaining notes are on the crystal's structure and ground state.", "The gap in r²SCAN is typically 20 to 30% too narrow, by our tests."], "caution": "Some of these results are doubtful; see the notes after them.", "structure": {"cell": {"a": 4.98, "c": 5.849}, "sites": [["Ba", "1a", 0, 0, 0], ["Si", "1d", "1/3", "2/3", 0.5], ["Te", "1f", "2/3", "1/3", 0.5], ["O", "6l", 0.0185, 0.3964, 0.6794]], "relaxed_in": "r²SCAN", "starting_structure": "a calculated one, made by putting other elements into a structure from the Materials Project or the Crystallography Open Database and relaxing it with the learned potential PET-OMat"}, "values": {"electron_frohlich_coupling": 2.67, "electron_polaron_binding_meV": 152, "electron_polaron_mass_m_e": 0.98, "hole_frohlich_coupling": null, "hole_polaron_binding_meV": null, "hole_polaron_mass_m_e": null, "mean_longitudinal_polar_phonon_meV": 55}, "ground_state": {"method": "r²SCAN", "program": "dft", "energy_above_hull_meV_per_atom": 18, "magnetic_order": "none"}, "notes_on_the_results": {"notes": ["ε∞ is 3.17 and ε₀ is 9.42, and 1/ε∞ − 1/ε₀, as a mean over directions, is 0.209. The longitudinal polar modes that screen most lie between 17 and 100 meV. One mean stands for them only roughly.", "Electrons, at Γ: the conductivity mass is 0.56, and α uses ⟨√m⟩² = 0.58. Summed over the polar modes, α is 2.67, and with a mean phonon of 55 meV the length √(ħ/2mω) is 11.0 Å. The polaron is bound by 152 meV, and its mass is 0.98.", "Holes, at a point near k = (0.25, 0, 0): the conductivity mass is 4.2, and α uses ⟨√m⟩² = 6.5. Summed over the polar modes, α is 8.90, and with a mean phonon of 56 meV the length √(ħ/2mω) is 3.3 Å. The polaron is bound by 627 meV, and its mass is 2000. With the band's anisotropy, the coupling is taken to add to the polaron's mass as α = 13.39 would in a round band. By direction and band, the masses run from about 1.8 to 23 or more, so one mass stands for them only roughly. The polaron's binding and mass are unsure, since so strongly coupled a carrier may well trap itself and hop, which a large polaron's model doesn't describe. None of these numbers for the holes counts as a value, since in r²SCAN another valley at a point near k = (0.67, −0.33, 0.34), or a flat stretch of the band, lies within 0.05 eV of their edge, and the model leaves that out."]}, "run_times": {"this_property": ["r²SCAN DFPT Γ-point phonons, permittivity and Born charges with their ground state (9 atoms, 81 k-points, further k-points of its own for the field's response): 16 s on 16 vCPUs (AMD EPYC).", "r²SCAN single point with band energies, 5 runs (9 atoms, 81 k-points): from 5 s (bands at 6 k-points) to 13 s (bands at 203 k-points) on 4 vCPUs (AMD EPYC), summing to 36 s.", "Together these used 6.7 vCPU-minutes."]}}